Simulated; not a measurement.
{"formula": "Y2CF2", "space_group": "P-3m1", "property": "spin–orbit splittings at the band edges", "method": {"name": "r²SCAN with spin–orbit coupling", "program": "dft", "known_error": "In our tests on 11 semiconductors with no atom heavier than tellurium, r²SCAN's split-off energies were typically 5% under the measured ones (in Carrier and Wei, arXiv:cond-mat/0403409), while its gaps are usually too narrow, and its spin splittings have had only one test against measurement (Sakano et al., arXiv:1205.3005)."}, "notes": ["The bands, and so the gap, were made self-consistent with spin–orbit coupling, with no atom moved.", "The crystal has an inversion, which with time reversal keeps every level twofold, so no band's spins are split.", "The remaining notes are on the crystal's structure and ground state.", "The gap in r²SCAN is typically 20 to 30% too narrow, by our tests."], "values": {"r²SCAN_gap_without_the_coupling_eV": 1.43, "r²SCAN_gap_with_the_coupling_eV": 1.43, "valence_top_at": "A", "conduction_bottom_at": "M", "valence_spin_splitting_meV": 0, "valence_spin_splitting_coefficient_α_eV_Å": 0, "conduction_spin_splitting_meV": 0, "conduction_spin_splitting_coefficient_α_eV_Å": 0}, "structure": {"cell": {"a": 3.664, "c": 6.322}, "sites": [["Y", "2d", "1/3", "2/3", 0.2141], ["C", "1a", 0, 0, 0], ["F", "2d", "1/3", "2/3", 0.6127]], "relaxed_in": "r²SCAN", "starting_structure": "a calculated one from the Open Quantum Materials Database"}, "ground_state": {"method": "r²SCAN", "program": "dft", "energy_above_hull_meV_per_atom": 0, "magnetic_order": "none"}, "notes_on_the_results": {"notes": ["Without the coupling, neither edge is a threefold level that lies clear of the other bands, so no split-off energy is given."]}, "run_times": {"this_property": ["r²SCAN+SOC single point with band energies (5 atoms, 196 k-points, with a search for the band edges over many further k-points): 4 s on 16 vCPUs (AMD EPYC)."]}}